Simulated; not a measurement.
{"formula": "Rb2ZnH4", "space_group": "Pnma", "property": "point defect", "of": {"defect": "interstitial Cu"}, "method": {"name": "r²SCAN supercell at one k-point, searched from several starting structures in PBEsol, corrected for its size, and set against HSE06's band edges", "program": "VASP 6.6.1, with our DFT code for the band edges and the permittivity, and pydefect 0.10.1 for the correction"}, "notes": ["Charges from +3 to −1 were calculated, in a supercell of 56 atoms whose images lie 10.1 Å apart. There, at one mean-value k-point, away from Γ, VASP relaxed twelve defect structures with PBEsol, and then, with r²SCAN, the best at each charge that the defect held. A relaxation stops, often at its first step in the second functional, once it is predicted to gain under 4 meV more in the first or 8 meV in the second, and that gain is counted. One that runs out of steps may have up to 50 meV left. The size correction (after Kumagai and Oba) uses a static permittivity of 6.5 to 7.2 by axis.", "Each charge's spin was chosen at a k-point that splits degenerate levels, and in PBEsol unless another came close there, so a higher one may be the true one. Only its likeliest places were calculated, so a lower one may have been missed. Only the nearest neighbours are listed, so longer bonds may be left out.", "The remaining notes are on the crystal's structure and ground state.", "The gap in r²SCAN is typically 20 to 30% too narrow, by our tests."], "caution": "Some of these results are doubtful; see the notes after them.", "values": {"stable_charges": null, "transition_levels": null, "formation_energy_with_fermi_level_at_valence_band_top_eV": null, "formation_energy_with_fermi_level_in_mid_gap_eV": null}, "structure": {"cell": {"a": 8.142, "b": 5.997, "c": 10.55}, "sites": [["Rb", "4c", 0.0172, 0.25, 0.185], ["Rb", "4c", 0.3407, 0.25, 0.9045], ["Zn", "4c", 0.2578, 0.25, 0.5825], ["H", "4c", 0.1949, 0.25, 0.4337], ["H", "4c", 0.459, 0.25, 0.5937], ["H", "8d", 0.1835, 0.0261, 0.652]], "relaxed_in": "r²SCAN", "starting_structure": "a calculated one from the Materials Project"}, "ground_state": {"method": "r²SCAN", "program": "our DFT code", "energy_above_hull_meV_per_atom": 0, "magnetic_order": "none"}, "notes_on_the_results": {"notes": ["The band edges are HSE06's, by our DFT code, 5.2 eV apart. Aligned by the mean electrostatic potential, HSE06's valence-band top lies 0.47 eV below r²SCAN's, and its conduction-band bottom 0.14 eV above r²SCAN's, whose gap is 4.58 eV with the supercell's settings. Unless it is said below, a deep level stays put while those edges move, so its depth changes by that edge's shift.", "The defect's levels aren't settled, since at a charge of +3 the whole cell rearranged. Started from the same rearrangement, the perfect supercell gains nothing that matters in PBEsol, so the rearrangement is the defect's own, and reaches too far for this cell.", "The study goes on without counting those runs of the defect, so none of the numbers below is settled. As the Fermi level rises through the gap, the defect's charge goes from +2 to +1, then 0, then −1. (+2/+1) lies 0.67 eV above the valence-band top and 4.52 eV below the conduction-band bottom. (+1/0) lies 3.72 eV above the valence-band top and 1.47 eV below the conduction-band bottom. (0/−1) lies 4.68 eV above the valence-band top and 0.51 eV below the conduction-band bottom.", "At a charge of +1, it has 3 H at 1.57 to 1.68 Å. At a charge of 0, with one unpaired electron and 55% of the atoms' spin on one Rb and one Cu, it has 3 H at 1.61 to 1.72 Å, and one Rb atom has moved 0.8 Å away from it. At a charge of +2, with one unpaired electron and 48% of the atoms' spin on one Cu, it has 4 H at 1.63 Å, and 5 H atoms have moved 0.6 to 0.8 Å towards it. At a charge of −1, it has 2 H at 1.92 Å, and one Rb atom has moved 0.9 Å away from it.", "Formation energy, not settled: 1.61 eV with the Fermi level in mid-gap (−1.65 eV at the valence-band top and 2.22 eV at the conduction-band bottom), with a chemical potential, counted from the element at 0 K, of −0.19 eV for Cu, in equilibrium with elemental Rb, solid Cu₅Zn₈ from the Materials Project and solid RbZn₁₃ from the Materials Project. By these energies the crystal can't form from H₂ at 1000 K and 1 bar (−0.71 eV for H), so the growth that needs the least of that gas is taken, whether or not it is the best. Where the energy is below zero, the defect would form until it had moved the Fermi level.", "At a charge of 0 the defect can capture a hole from the valence-band top, which frees 3.72 eV. Its luminescence isn't settled, since its levels aren't, so these numbers are only for information. The atoms then rearrange, by 41.1 amu^½ Å in mass-weighted distance, and give 0.51 eV to phonons, so the emission peaks at 3.21 eV. Of that relaxation, 0.32 eV is the correction for the cell's size, mostly for the ions' polarisation beyond it. The motion and its forces are only those within the cell. An atom moves by 1.5 Å or more, so that distance is too long if a like site lies nearer. By the forces that set off that motion, the phonons' mean energy is 117 meV, and so the Huang–Rhys factor is 4.3. That makes the band 0.57 eV wide at half its height in the cold, and 0.58 eV at 300 K. The two states' parabolas cross 5.1 eV up, which is the classical barrier to capture without light. Any error in HSE06's gap passes into these energies.", "At a charge of +3 at least one starting structure didn't settle, or rearranged the whole cell, and is left out. Where Cu has a partly filled d or f shell, its levels are less sure, since r²SCAN misplaces such a shell.", "These further numbers aren't settled. Another state at a charge of +3 isn't counted, since the whole cell rearranged. If it is counted, then by r²SCAN's own states, at +3, +2, +1, 0 and −1, (+3/+1) lies 1.79 eV above the valence-band top."], "on_the_method": {"known_error": "This sort of defect wasn't checked systematically, but donors' levels deeper than 0.1 eV were 0.4 eV from measured ones on average, and anion vacancies' 0.6 eV; formation energies were 0.5 eV off for Schottky and Frenkel pairs, nearly all in halides, and a like calculation of neutral oxygen vacancies was 0.8 eV off."}}, "run_times": {"this_property": ["Our DFT code, r²SCAN single point (28 atoms, 24 k-points): 13 s on 4 vCPUs (AMD EPYC).", "Our DFT code, HSE06 single point with band energies (28 atoms, 18 k-points, bands at 4 k-points): 2.6 min on 16 vCPUs (AMD EPYC).", "Our DFT code, r²SCAN single point with band energies (28 atoms, 54 k-points, bands at 4 k-points): 7 s on 16 vCPUs (AMD EPYC).", "Our DFT code, r²SCAN DFPT Γ-point phonons, permittivity and Born charges with their ground state (28 atoms, 24 k-points, further k-points of its own for the field's response): 58 s on 16 vCPUs (AMD EPYC).", "pydefect, finite-size charge corrections, 17 runs: 2 s each on 4 vCPUs, summing to 34 s.", "Its runs, timed or not, include those on the perfect crystal, and any on an element, but not those behind its hull of competing phases."]}}